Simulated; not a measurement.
{"what": "Modifying a surface, as before an etch: added HF, on bare α-MoO₃(010)", "coverage": "14 HF molecules in the cell, which is 10.8 per nm², or 14/9 for each (1×1) cell of the unreconstructed face", "series": "The coverage changes, through 1, 2, 4, 7, 9 and 14 in the cell.", "method": "Plane-wave PAW DFT in our DFT code, with a smooth cutoff centred on 570 eV, a Γ-centred 2×2 mesh, a dipole correction, and Gaussian smearing of 0.02 eV, extrapolated to zero. Slabs and gases were relaxed in r²SCAN+rVV10. RPBE, rev-vdW-DF2 and HSE06 are single points on the r²SCAN+rVV10 structures and lattice, and of those only rev-vdW-DF2 has dispersion. The cell keeps the untreated lattice, so a modified layer can be strained. Energies have no zero-point, thermal or spin–orbit terms, and none is a barrier. Each slab's energy had a search for lower electronic states, spin-polarised ones included (a lighter one in HSE06). Each gas is the lowest of a few shapes, in each functional's own lowest spin, which needn't be the measured ground state.", "starting_surface": "Mo₁₈O₅₄, over 129.2 Å². The slab was cut from the bulk crystal, with one double layer of octahedra, of which the lower Mo and two in three of their O are held. The face's indices are those of the setting Pbnm. The slab is one sheet, which is too thin for a step that removes Mo.", "search": "Basin hopping with short anneals, on the learned potentials PET-MAD-XS and PET-MAD-S (1.6), which have no spin, tried 12,579 structures, with the added atoms on the surface, in its bonds and beneath it. From the lowest, 400 more were tried on another learned potential. In at least one round the lowest there didn't count, as part of its layer had come off or stood too high. The lowest structures at a neighbouring coverage (after a further search) and with other added elements were also tried here, first on a learned potential. The structure shown was missed by this coverage's own search, and found by a further search from a neighbouring coverage's lowest. The surface's own atoms could move, but none was added or lost. A structure didn't count if a molecule had come off (but for a hydride that hydrogen bonds hold), if two like added atoms had bonded, if one lay among the held atoms, or if it stood over 6 Å above the starting top. DFT calculated 28 of them and relaxed 21, with PET-MAD-S choosing the optimiser's steps. The lowest in this cell needn't be the real surface's form, nor one that it can reach.", "known_errors": "This surface's values haven't been checked against measurements. On elemental metals, r²SCAN+rVV10 overbound 14 measured adatoms by a mean 12% of their bonds (0.41 eV), and RPBE erred by 5%. Against nine measured enthalpies of reactions among main-group gases, the bare electronic energies were off by a mean 2% (0.16 eV) in r²SCAN+rVV10, 8% in RPBE, 5% in rev-vdW-DF2 and 2% in HSE06. Against four of tungsten's fluorides, which also lack spin–orbit coupling, r²SCAN+rVV10 overbound by a mean 7% (0.9 eV). Removal energies haven't been checked against measurements, and aren't etch rates. They can jump by several eV between coverages, with how well the hole heals. Of about 1,600 whose remaining atoms another calculation also reached, a fifth were over 10% lower with the rest in its lowest known form. RPBE's removal energies can be far below the others'. In one test each on Si, TiN and HfO₂, relaxing the slabs in RPBE at its own volume raised them by 1, 5 and 19% (up to 0.65 eV), which closed under a fifth of that difference. A second search, twice as hard and from another seed, ended over 0.05 eV a cell above or below the first in 3 of 78 plain overlayers, and in 33 of 76 rebuilt layers. Those 33 differed by a median 3% of the mean reaction energy (0.04 eV), and four by over 10%. On the same structures and one k-point, VASP differed from our DFT code by a mean 0.7% in both 173 reaction energies (0.01 eV) and 100 removal energies (0.03 eV). Lower structures can still have been missed. A rebuilt layer's shift of levels depends on the structure that its search ended in, which all the methods share. In 76 such layers a second search moved it by a mean 22% (0.24 eV) in r²SCAN+rVV10, and by up to 2 eV, with a change of sign. It moved 78 plain overlayers' shifts by a mean 4%, and seven of those by 0.05 to 0.5 eV.", "lowest_structure_in_r²SCAN+rVV10": "Back bonds broken in the cell: 6. Added atoms that lie beneath a neighbour, other than H on N, O or a halogen: 3. Atoms other than H, N, O, S and halogens that lie over 1.2 Å from the starting places that they best match: 1 Mo (up to 3.2 Å; 1 lifted by over 1.5 Å, and at most 3.0). Still whole: 5 of the 14 HF. Formed, and still on the surface: 1 H₂O and 2 H₃O⁺.", "reaction_energies_eV (negative is downhill)": [{"reaction": "HF(g) → HF(surface, split or whole)", "mean_from_the_starting_surface": {"r²SCAN+rVV10": -0.58, "RPBE": -0.26, "rev-vdW-DF2": -0.49, "HSE06": -0.4}, "methods_on_its_sign": "they agree", "mean_from_9_to_14_in_the_cell": {"r²SCAN+rVV10": -0.55, "RPBE": -0.16, "rev-vdW-DF2": -0.47, "HSE06": -0.34}}], "taking_off_an_atom": {"about": "The energy to take one atom of the surface into the gas, alone or with ligands from within 5 Å. PET-MAD-S ranked up to 12 unlike atoms that have enough within that reach, mostly with only their own and the nearest others, and DFT relaxed what the easiest of those left behind. That had no further search, so each value is an upper bound on its reaction's energy in this cell. A lone atom was taken from a modified site. Bonds and moves are net changes, since a like atom can drop into the hole. Only these products were tried.", "from_this_surface": [{"leaves_as": "H₂O(g)", "its_unpaired_electrons_in_r²SCAN+rVV10": 0, "energy_eV": {"r²SCAN+rVV10": 0.93, "RPBE": 0.52, "rev-vdW-DF2": 0.87, "HSE06": 0.72}, "methods_on_the_sign": "they agree", "its_ligands": "It had 2 of its 2 ligands already.", "atoms_tried": 10, "largest_move_of_the_rest_Å": 1.66}]}, "the_modified_layer": {"about": "All in r²SCAN+rVV10, as means over each group. For the surface's own atoms, two numbers are the values before and after the modification. Bonds are judged by distance. A back bond joins two of the starting surface's atoms, other than H and terminal groups, and counts as broken once it's 25% longer or another atom has gone into it. ICOHP (more negative for a stronger covalent bond, and not a bond energy) and the bond order ICOBI come from our DFT code's own, still provisional projection, and compare only between bonds of the same elements. Bader's charges are left out where their basins are in doubt. Löwdin's depend on the projection, and show only trends.", "added_atoms": [{"atoms": "5 F, bonded to 1 H", "height_over_those_Å": 0.03, "Bader_charge_e": -0.77, "Löwdin_charge_e": -0.45, "F–H": {"length_Å": 0.988, "range_Å": [0.96, 1.03], "ICOHP_eV": -8.36, "ICOBI": 0.56}}, {"atoms": "5 F, bonded to 1 Mo", "height_over_those_Å": 1.03, "Bader_charge_e": -0.61, "Löwdin_charge_e": -0.41, "F–Mo": {"length_Å": 1.863, "range_Å": [1.83, 1.94], "ICOHP_eV": -5.73, "ICOBI": 0.72}}, {"atoms": "2 F, bonded to 1 Mo, with at least one of those over 0.6 Å above it", "height_over_those_Å": -0.87, "Bader_charge_e": -0.61, "Löwdin_charge_e": -0.41, "F–Mo": {"length_Å": 1.859, "ICOHP_eV": -5.7, "ICOBI": 0.73}}, {"atoms": "1 F, held by hydrogen bonds alone", "Bader_charge_e": -0.77, "Löwdin_charge_e": -0.51}, {"atoms": "1 F, bonded to 2 Mo, with at least one of those over 0.6 Å above it", "height_over_those_Å": -0.85, "Bader_charge_e": -0.71, "Löwdin_charge_e": -0.52, "F–Mo": {"length_Å": 2.137, "range_Å": [1.98, 2.29], "ICOHP_eV": -2.76, "ICOBI": 0.29}}, {"atoms": "9 H, bonded to 1 O", "height_over_those_Å": -0.08, "Bader_charge_e": 0.68, "Löwdin_charge_e": 0.43, "H–O": {"length_Å": 0.999, "range_Å": [0.97, 1.04], "ICOHP_eV": -8.78, "ICOBI": 0.68}}, {"atoms": "5 H, bonded to 1 F", "height_over_those_Å": -0.03, "Bader_charge_e": 0.75, "Löwdin_charge_e": 0.48, "H–F": {"length_Å": 0.988, "range_Å": [0.96, 1.03], "ICOHP_eV": -8.36, "ICOBI": 0.56}}], "lowest_and_highest_added_atom_over_the_starting_top_Å": [-1.82, 3.68], "mean_distance_to_the_nearest_like_added_atom_Å": {"H": 1.93, "F": 2.54}, "the_surface's_atoms": [{"atoms": "2 Mo, bonded to 1 F of the added atoms", "rise_Å": -0.15, "Bader_charge_e": [2.8, 2.89], "change_of_Löwdin_charge_e": 0.09, "back_bonds_an_atom": {"before": 4.0, "kept": 4.0, "new": {"O": 1.0}}, "kept_back_bonds": {"to": "O", "length_Å": [1.952, 1.901], "ICOHP_eV": [-5.58, -6.74], "ICOBI": [0.773, 0.995]}}, {"atoms": "1 Mo, bonded to 2 F of the added atoms", "rise_Å": 0.72, "Bader_charge_e": [2.8, 2.84], "change_of_Löwdin_charge_e": 0.09, "back_bonds_an_atom": {"before": 4.0, "kept": 2.0, "broken": 2.0}, "kept_back_bonds": {"to": "O", "length_Å": [1.844, 1.85], "ICOHP_eV": [-7.2, -7.25], "ICOBI": [1.057, 1.093]}}, {"atoms": "1 lifted Mo, bonded to 5 F of the added atoms", "rise_Å": 2.98, "Bader_charge_e": [2.8, 3.04], "change_of_Löwdin_charge_e": 0.29, "back_bonds_an_atom": {"before": 4.0, "kept": 0.0, "broken": 4.0}}, {"atoms": "1 O, bonded to 1 H of the added atoms", "rise_Å": -0.09, "Bader_charge_e": [-1.13, -1.17], "change_of_Löwdin_charge_e": 0.05, "back_bonds_an_atom": {"before": 2.0, "kept": 1.0, "broken": 1.0, "new": {"Mo": 1.0}}, "kept_back_bonds": {"to": "Mo", "length_Å": [1.94, 1.927], "ICOHP_eV": [-5.2, -5.38], "ICOBI": [0.683, 0.745]}}, {"atoms": "1 O, bonded to 2 H of the added atoms", "rise_Å": 1.09, "Bader_charge_e": [-0.7, -1.22], "change_of_Löwdin_charge_e": -0.32}, {"atoms": "2 lifted O, bonded to 3 H of the added atoms", "rise_Å": 3.04, "Bader_charge_e": [-0.83, -1.25], "change_of_Löwdin_charge_e": -0.07, "back_bonds_an_atom": {"before": 1.0, "kept": 0.0, "broken": 1.0}}], "broken_back_bonds_in_the_cell": 6, "held_by_hydrogen_bonds_alone": {"H₃O⁺": 2, "H₂O": 1, "HF": 5, "F⁻": 1}}, "levels_eV": {"about": "The edges are the highest filled and lowest empty levels on the mesh, from the vacuum over the top face. The whole slab's are often states of its untreated back, so the upper half's take only levels with a third or more of their weight above about the starting slab's middle, and can jump by 1 eV or more as a level crosses that share. They are a thin slab's, which may be surface states, and aren't the bulk's ionisation energy or electron affinity.", "edges": {"r²SCAN+rVV10": {"before": {"whole_slab": [-8.9, -6.58], "upper_half": [-8.9, -6.58]}, "after": {"whole_slab": [-8.23, -5.91], "upper_half": [-8.39, -5.76]}}, "HSE06": {"before": {"whole_slab": [-9.62, -6.35], "upper_half": [-9.62, -6.35]}, "after": {"whole_slab": [-8.93, -5.67], "upper_half": [-9.15, -5.51]}}}, "rise_of_the_vacuum_level_over_the_held_atoms'_potential": {"r²SCAN+rVV10": -0.68, "RPBE": -0.68, "rev-vdW-DF2": -0.66, "HSE06": -0.68}}, "other_structures": {"others_that_r²SCAN+rVV10_relaxed_to_within_0.01_to_0.2_eV_a_cell": 2, "some_with_other_sites_or_bonds (which needn't be the next lowest)": [{"r²SCAN+rVV10_energy_above_this_one_eV_a_cell": 0.11, "added_atoms": "8 H bonded to 1 O; 6 F bonded to 1 H; 6 H bonded to 1 F; 4 F bonded to 1 Mo; 2 F bonded to 1 Mo, with at least one of those over 0.6 Å above it; 1 F bonded to 2 Mo, with at least one of those over 0.6 Å above it; 1 F held by hydrogen bonds alone. Broken bonds of the surface's own: 6."}, {"r²SCAN+rVV10_energy_above_this_one_eV_a_cell": 0.23, "added_atoms": "8 H bonded to 1 O; 6 F bonded to 1 Mo; 5 F bonded to 1 H; 5 H bonded to 1 F; 1 F bonded to 1 Mo, with at least one of those over 0.6 Å above it; 1 F bonded to 2 Mo, with at least one of those over 0.6 Å above it; 1 F held by hydrogen bonds alone; 1 H bonded to 2 O. Broken bonds of the surface's own: 6."}, {"r²SCAN+rVV10_energy_above_this_one_eV_a_cell": 0.52, "added_atoms": "11 H bonded to 1 O; 8 F bonded to 1 Mo; 3 F bonded to 1 H; 3 F bonded to 1 Mo, with at least one of those over 0.6 Å above it; 3 H bonded to 1 F. Broken bonds of the surface's own: 10."}]}, "structure": {"about": "Relaxed in r²SCAN+rVV10, in Cartesian Å, and without its 9 deepest atoms.", "cell": [[11.036, 0.0, 0.0], [0.0, 11.71, 0.0], [0.0, 0.0, 26.0]], "added": ["F 1.12 4.75 11.90", "H 0.27 4.35 11.48", "H 2.17 4.63 11.11", "F 10.28 3.81 10.91", "F 4.86 6.02 10.65", "H 9.32 4.79 10.57", "H 4.12 5.41 10.55", "F 2.96 4.47 10.49", "H 10.75 2.53 10.43", "F 10.84 7.21 10.36", "H 9.49 6.39 10.33", "F 7.77 11.06 10.12", "H 8.07 5.70 9.83", "H 1.07 1.75 9.79", "H 5.93 6.02 9.63", "H 2.85 2.83 9.63", "H 0.24 7.49 9.54", "F 10.00 9.94 9.48", "H 10.55 1.23 9.47", "H 3.12 1.31 9.33", "F 6.70 6.04 9.05", "F 6.51 9.15 8.94", "F 8.77 7.97 8.42", "F 9.42 0.88 8.36", "F 4.39 7.73 8.21", "F 1.02 11.62 8.20", "F 8.22 10.51 7.56", "H 9.49 7.31 6.41"], "others": ["O 8.19 8.55 10.99", "O 8.81 5.68 10.50", "O 0.11 1.63 10.15", "Mo 8.24 9.37 9.55", "O 2.45 2.00 9.31", "O 6.81 1.43 8.40", "O 4.58 4.03 8.25", "O 0.82 4.06 8.22", "O 4.32 0.10 8.21", "O 8.40 3.92 8.20", "O 0.89 7.86 8.19", "Mo 7.82 0.72 7.28", "Mo 4.59 4.18 6.58", "Mo 4.51 0.30 6.55", "Mo 8.29 4.23 6.55", "Mo 0.90 4.20 6.55", "Mo 0.96 8.09 6.51", "O 0.90 1.96 6.46", "O 8.39 5.92 6.45", "Mo 4.67 8.07 6.43", "O 4.52 9.79 6.43", "Mo 0.82 0.24 6.40", "O 4.55 2.04 6.36", "O 4.55 5.91 6.34", "O 0.99 9.82 6.34", "O 0.90 5.92 6.31", "O 8.28 1.99 6.21", "O 6.37 11.71 6.15", "O 6.42 3.92 6.06", "O 2.73 3.88 6.05", "O 6.32 7.84 6.05", "O 10.14 3.87 5.98", "O 2.73 7.76 5.98", "O 10.20 11.66 5.97", "O 10.17 7.84 5.94", "O 2.73 0.00 5.93", "O 4.57 7.83 4.30", "O 0.93 0.03 4.27", "O 4.58 11.70 4.22", "O 8.27 3.91 4.21", "O 4.59 3.89 4.21", "O 0.92 3.88 4.20", "O 0.94 7.82 4.19", "O 8.27 11.67 4.06", "O 8.25 7.76 4.02", "O 2.75 1.87 3.88", "O 2.75 5.77 3.88", "O 2.75 9.67 3.88", "O 6.43 1.87 3.88", "O 6.43 5.77 3.88", "O 6.43 9.67 3.88", "O 10.11 1.87 3.88", "O 10.11 5.77 3.88", "O 10.11 9.67 3.88", "Mo 2.75 3.60 3.66", "Mo 2.75 7.51 3.66", "Mo 2.75 11.41 3.66", "Mo 6.43 3.60 3.66", "Mo 6.43 7.51 3.66", "Mo 6.43 11.41 3.66", "Mo 10.11 3.60 3.66", "Mo 10.11 7.51 3.66", "Mo 10.11 11.41 3.66"]}, "beyond_DFT": {"method": "The RPA is exact exchange and the random-phase approximation's correlation on PBEsol's orbitals, in our DFT code, as single points without spin on the r²SCAN+rVV10 structures, and rSE adds renormalised single excitations. The slabs have one shifted k-point, or 2×2 where that needed a large correction, and 10 Å or more of vacuum, and the response a cutoff of 200 eV, with our DFT code's own corrections for the mesh and that cutoff. A 2×2 mesh moved three such energies by at most 2%, and six with large corrections by 1 to 22% (about 0.02 eV at most). 400 eV moved three on Si(100) by about 1%. These values haven't been checked against measurements.", "k_mesh": "1×1", "reaction": "HF(g) → HF(surface, split or whole)", "mean_from_the_starting_surface_eV": {"RPA": -0.34, "RPA+rSE": -0.56}, "doubts": ["rSE may overbind on a metal with an empty d shell: against 13 measured adsorptions on TiO₂ it did so by a mean 29% (0.23 eV), where the plain RPA erred by 8%."]}, "run_times": ["r²SCAN+rVV10 relaxation of the starting surface in our DFT code, with other functionals' single points (72 atoms): 564 s on 16 vCPUs (AMD EPYC).", "r²SCAN+rVV10 relaxations of a gas in our DFT code, with other functionals' single points, 2 runs (2 to 3 atoms): 800 to 1,851 s each on 8 vCPUs (AMD EPYC).", "relaxations with the treatment undone, on the learned potential PET-MAD-S (1.6): 26 s on 16 vCPUs (Intel Xeon 6975P-C).", "HSE06 single points in our DFT code, from r²SCAN+rVV10's states (72 atoms): 723 s on 32 vCPUs (AMD EPYC 9755).", "basin hopping on the learned potentials PET-MAD-XS and PET-MAD-S (1.6), 4 runs (100 atoms): 3,367 to 4,420 s each on 16 vCPUs (AMD EPYC).", "random changes to structures, with no calculation, 2 runs: 7 to 8 s each on 4 vCPUs (AMD EPYC).", "relaxations with a learned potential, and not DFT, 6 runs (100 atoms): 2 to 24 s each on one shared H100.", "r²SCAN+rVV10 relaxations of a coverage's candidates in our DFT code, with other functionals' single points, 3 runs (100 atoms): 1,225 to 6,962 s each on 16 vCPUs (AMD EPYC, AMD EPYC 9755, Intel Xeon).", "r²SCAN+rVV10 relaxations of the surfaces that products leave behind, in our DFT code, with other functionals' single points (97 atoms): 1,110 s on 16 vCPUs (AMD EPYC).", "HSE06 single points in our DFT code, from r²SCAN+rVV10's states (100 atoms): 77 s on one H100.", "the RPA on PBEsol's orbitals, in our DFT code, 2 runs (72 to 100 atoms): 50 to 56 s each on one H100.", "the RPA on PBEsol's orbitals, in our DFT code (2 atoms): 10 s on one H200."]}